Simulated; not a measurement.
{"formula": "Sr5AgGa2", "space_group": "I4/mcm", "property": "surface energy and work function", "of": {"face": "(1 1 0)", "termination": "half a plane of Sr2Ag2, with 2 Sr at 0.89 Å beneath it as cut"}, "method": {"name": "r²SCAN on a slab", "program": "dft"}, "notes": ["The cut leaves half of one plane on each side, and a face that ends in a whole plane can have very different values.", "The slab is bare and stoichiometric. A learned potential (PET-OMat) chose its cut and starting positions, from which r²SCAN relaxed it."], "caution": "Some of these results are doubtful; see the notes after them.", "structure": {"cell": {"a": 8.306, "c": 16.568}, "sites": [["Sr", "4c", 0, 0, 0], ["Sr", "16l", 0.1738, 0.6738, 0.1422], ["Ag", "4a", 0, 0, 0.25], ["Ga", "8h", 0.3925, 0.8925, 0]], "relaxed_in": "r²SCAN", "starting_structure": "a calculated one from the Alexandria database", "slab": {"atoms": 32, "thickness_A": 11.7, "surface_cell": {"a": 10.15, "b": 10.15, "gamma": 109.3}}}, "values": {"surface_energy_J_per_m2": null, "work_function_eV": null}, "ground_state": {"method": "r²SCAN", "program": "dft", "energy_above_hull_meV_per_atom": 22, "magnetic_order": "none"}, "notes_on_the_results": {"notes": ["More than 3.5 Å below the face, neighbouring atoms move 0.5 Å against each other as the slab relaxes, so it may no longer be a piece of this crystal. So its figures are unreliable, and none is given as a value.", "The cut breaks 17.5 Sr–Sr (3.87 to 4.34 Å), 10.3 Sr–Ag (3.55 to 4.14 Å) and 8.2 Sr–Ga (3.38 to 3.49 Å) bonds per nm², for the two new faces together."], "on_the_method": {"known_error": "None applies, since it gives no value."}}, "run_times": {"this_property": ["The learned potential PET-OMat, first guess at the structure, which DFT may not use (16 atoms): 10 s on 4 vCPUs (AMD EPYC).", "The learned potential PET-OMat, screening and relaxations of candidate slabs, 3 runs (at most 112 atoms): from 79 s (1 face) to 5.5 min (14 faces) on 16 vCPUs (AMD EPYC), summing to 8.2 min.", "r²SCAN relaxation in a fixed cell, 6 runs (cell with vacuum): from 52 s (32 atoms, 25 k-points, 4 steps) to 6.5 min (64 atoms, 12 k-points, 7 steps) on 16 vCPUs (Intel Xeon), summing to 16 min.", "r²SCAN single point, 10 runs: from 35 s (32 atoms, 49 k-points, cell with vacuum) to 4.0 min (64 atoms, 24 k-points, cell with vacuum) on 16 vCPUs (Intel Xeon), summing to 21 min.", "Together these used 12 vCPU-hours.", "These runs were for 6 cuts of its faces together."]}}